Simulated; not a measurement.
{"series": "A free film of a compound in the phase rutile (P4₂/mnm) with (110) faces, 4 layers of cations thick, in a 2×1 cell, at its crystal's own lattice, with 5 × (H2O taken up) on each face of the cell", "what_changes": "the compound", "about": "These values are gathered from the members' own records, and the series may have further members that aren't given here. A pair of members is compared in the methods that have both. The methods disagree on it if two put it in opposite orders, each by more than any stated margin, and it's otherwise too close to tell if one is within that margin. Signs are counted likewise. A percentage is null where the mean size is within the margin. Agreement between methods doesn't show that they're right.", "quantities": [{"quantity": "the mean surface energy of its two faces, against free H2O at 0 K, in J/m²", "methods_and_checks": ["Single points, in VASP unless another code is named, on r²SCAN+rVV10 structures that the learned potential PET-MAD searched, at 0 K with static nuclei. One-shot HSE06 is HSE06's energy and levels on r²SCAN+rVV10's orbitals, without self-consistency. r²SCAN+rVV10's adsorption energies of water, with no vibrations, against 10 heats measured on oxides' powders: 39% off on average (our mark is 25%), and 10 are too large in size; the changes between them are 59% off (mark 50%), and 26 of 33 go the right way. This missed our marks. r²SCAN+rVV10's adsorption energies of water and ammonia, with no vibrations, against 6 from thermal desorption off single faces of TiO2 and MgO: 24% off on average (our mark is 25%), and 5 are too large in size; the changes between them are 40% off (mark 50%), and 6 of 6 go the right way. This met our marks. r²SCAN+rVV10's surface energies with water, against 7 measured on powders: 62% off on average (our mark is 25%), and 0 are too large in size; the changes between them are 92% off (mark 50%), and 13 of 17 go the right way. This missed our marks. A search with twice the effort, from another seed, found a lower form, by over 0.02 J/m², in 3 of 34 films with an ending or moved ions that keep their phase. The largest gain was 0.09 J/m², or 8% of their mean surface energy. The records give the forms so found, but a film with no such start may have missed as much."], "members": [{"member": "TiO2", "note": "Some of its molecules are on no cation, and its levels depend on how those are turned, so they aren't compared.", "r²SCAN+rVV10": -1.058, "r²SCAN": -1.009, "PBEsol": -1.16, "LDA": -1.677, "one-shot HSE06": -0.821}, {"member": "GeO2", "note": "Some of its molecules are on no cation, and its levels depend on how those are turned, so they aren't compared.", "r²SCAN+rVV10": -0.983, "r²SCAN": -0.93, "PBEsol": -1.121, "LDA": -1.703, "one-shot HSE06": -0.728}], "agreement": {"margin": 0.02, "all methods": {"on_each_member's_sign": {"agree": 2, "disagree": 0}, "on_each_pair's_order": {"agree": 0, "disagree": 1}}, "r²SCAN against r²SCAN+rVV10": {"on_each_member's_sign": {"agree": 2, "disagree": 0}, "on_each_pair's_order": {"agree": 1, "disagree": 0}, "mean_difference": 0.051, "mean_absolute_difference_as_percent_of_the_mean_size": 5.0, "mean_absolute_difference_in_changes_between_members_as_percent_of_their_mean_size": 5.3}, "PBEsol against r²SCAN+rVV10": {"on_each_member's_sign": {"agree": 2, "disagree": 0}, "on_each_pair's_order": {"agree": 1, "disagree": 0}, "mean_difference": -0.12, "mean_absolute_difference_as_percent_of_the_mean_size": 11.8, "mean_absolute_difference_in_changes_between_members_as_percent_of_their_mean_size": 48.0}, "LDA against r²SCAN+rVV10": {"on_each_member's_sign": {"agree": 2, "disagree": 0}, "on_each_pair's_order": {"agree": 0, "disagree": 1}, "mean_difference": -0.669, "mean_absolute_difference_as_percent_of_the_mean_size": 65.6, "mean_absolute_difference_in_changes_between_members_as_percent_of_their_mean_size": 134.7}, "one-shot HSE06 against r²SCAN+rVV10": {"on_each_member's_sign": {"agree": 2, "disagree": 0}, "on_each_pair's_order": {"agree": 1, "disagree": 0}, "mean_difference": 0.246, "mean_absolute_difference_as_percent_of_the_mean_size": 24.1, "mean_absolute_difference_in_changes_between_members_as_percent_of_their_mean_size": 24.0}}}, {"quantity": "the film's energy over the compound's usual crystal, against free H2O at 0 K, in meV per cation", "methods_and_checks": ["Single points, in VASP unless another code is named, on r²SCAN+rVV10 structures that the learned potential PET-MAD searched, at 0 K with static nuclei. One-shot HSE06 is HSE06's energy and levels on r²SCAN+rVV10's orbitals, without self-consistency. r²SCAN+rVV10's adsorption energies of water, with no vibrations, against 10 heats measured on oxides' powders: 39% off on average (our mark is 25%), and 10 are too large in size; the changes between them are 59% off (mark 50%), and 26 of 33 go the right way. This missed our marks. r²SCAN+rVV10's adsorption energies of water and ammonia, with no vibrations, against 6 from thermal desorption off single faces of TiO2 and MgO: 24% off on average (our mark is 25%), and 5 are too large in size; the changes between them are 40% off (mark 50%), and 6 of 6 go the right way. This met our marks. r²SCAN+rVV10's surface energies with water, against 7 measured on powders: 62% off on average (our mark is 25%), and 0 are too large in size; the changes between them are 92% off (mark 50%), and 13 of 17 go the right way. This missed our marks. A search with twice the effort, from another seed, found a lower form, by over 0.02 J/m², in 3 of 34 films with an ending or moved ions that keep their phase. The largest gain was 0.09 J/m², or 8% of their mean surface energy. The records give the forms so found, but a film with no such start may have missed as much."], "members": [{"member": "TiO2", "note": "Some of its molecules are on no cation, and its levels depend on how those are turned, so they aren't compared.", "r²SCAN+rVV10": -315.9, "r²SCAN": -301.0, "PBEsol": -346.3, "LDA": -500.4, "one-shot HSE06": -244.9}, {"member": "GeO2", "note": "Some of its molecules are on no cation, and its levels depend on how those are turned, so they aren't compared.", "r²SCAN+rVV10": -274.6, "r²SCAN": -259.7, "PBEsol": -313.1, "LDA": -475.7, "one-shot HSE06": -203.4}], "agreement": {"margin": 3.0, "all methods": {"on_each_member's_sign": {"agree": 2, "disagree": 0}, "on_each_pair's_order": {"agree": 1, "disagree": 0}}, "r²SCAN against r²SCAN+rVV10": {"on_each_member's_sign": {"agree": 2, "disagree": 0}, "on_each_pair's_order": {"agree": 1, "disagree": 0}, "mean_difference": 14.9, "mean_absolute_difference_as_percent_of_the_mean_size": 5.0, "mean_absolute_difference_in_changes_between_members_as_percent_of_their_mean_size": 0.0}, "PBEsol against r²SCAN+rVV10": {"on_each_member's_sign": {"agree": 2, "disagree": 0}, "on_each_pair's_order": {"agree": 1, "disagree": 0}, "mean_difference": -34.5, "mean_absolute_difference_as_percent_of_the_mean_size": 11.7, "mean_absolute_difference_in_changes_between_members_as_percent_of_their_mean_size": 19.6}, "LDA against r²SCAN+rVV10": {"on_each_member's_sign": {"agree": 2, "disagree": 0}, "on_each_pair's_order": {"agree": 1, "disagree": 0}, "mean_difference": -193.0, "mean_absolute_difference_as_percent_of_the_mean_size": 65.3, "mean_absolute_difference_in_changes_between_members_as_percent_of_their_mean_size": 40.2}, "one-shot HSE06 against r²SCAN+rVV10": {"on_each_member's_sign": {"agree": 2, "disagree": 0}, "on_each_pair's_order": {"agree": 1, "disagree": 0}, "mean_difference": 71.1, "mean_absolute_difference_as_percent_of_the_mean_size": 24.1, "mean_absolute_difference_in_changes_between_members_as_percent_of_their_mean_size": 0.5}}}, {"quantity": "the energy of the change from the bare film, against free H2O at 0 K, in eV for each (H2O taken up)", "methods_and_checks": ["Single points, in VASP unless another code is named, on r²SCAN+rVV10 structures that the learned potential PET-MAD searched, at 0 K with static nuclei. One-shot HSE06 is HSE06's energy and levels on r²SCAN+rVV10's orbitals, without self-consistency. r²SCAN+rVV10's adsorption energies of water, with no vibrations, against 10 heats measured on oxides' powders: 39% off on average (our mark is 25%), and 10 are too large in size; the changes between them are 59% off (mark 50%), and 26 of 33 go the right way. This missed our marks. r²SCAN+rVV10's adsorption energies of water and ammonia, with no vibrations, against 6 from thermal desorption off single faces of TiO2 and MgO: 24% off on average (our mark is 25%), and 5 are too large in size; the changes between them are 40% off (mark 50%), and 6 of 6 go the right way. This met our marks. r²SCAN+rVV10's surface energies with water, against 7 measured on powders: 62% off on average (our mark is 25%), and 0 are too large in size; the changes between them are 92% off (mark 50%), and 13 of 17 go the right way. This missed our marks. A search with twice the effort, from another seed, found a lower form, by over 0.02 J/m², in 3 of 34 films with an ending or moved ions that keep their phase. The largest gain was 0.09 J/m², or 8% of their mean surface energy. The records give the forms so found, but a film with no such start may have missed as much."], "members": [{"member": "TiO2", "note": "Some of its molecules are on no cation, and its levels depend on how those are turned, so they aren't compared.", "r²SCAN+rVV10": -0.904, "r²SCAN": -0.767, "PBEsol": -0.804, "LDA": -1.169, "one-shot HSE06": -0.613}, {"member": "GeO2", "note": "Some of its molecules are on no cation, and its levels depend on how those are turned, so they aren't compared.", "r²SCAN+rVV10": -1.075, "r²SCAN": -0.933, "PBEsol": -0.948, "LDA": -1.332, "one-shot HSE06": -0.785}], "agreement": {"margin": 0.03, "all methods": {"on_each_member's_sign": {"agree": 2, "disagree": 0}, "on_each_pair's_order": {"agree": 1, "disagree": 0}}, "r²SCAN against r²SCAN+rVV10": {"on_each_member's_sign": {"agree": 2, "disagree": 0}, "on_each_pair's_order": {"agree": 1, "disagree": 0}, "mean_difference": 0.139, "mean_absolute_difference_as_percent_of_the_mean_size": 14.1, "mean_absolute_difference_in_changes_between_members_as_percent_of_their_mean_size": 2.9}, "PBEsol against r²SCAN+rVV10": {"on_each_member's_sign": {"agree": 2, "disagree": 0}, "on_each_pair's_order": {"agree": 1, "disagree": 0}, "mean_difference": 0.113, "mean_absolute_difference_as_percent_of_the_mean_size": 11.5, "mean_absolute_difference_in_changes_between_members_as_percent_of_their_mean_size": 15.8}, "LDA against r²SCAN+rVV10": {"on_each_member's_sign": {"agree": 2, "disagree": 0}, "on_each_pair's_order": {"agree": 1, "disagree": 0}, "mean_difference": -0.261, "mean_absolute_difference_as_percent_of_the_mean_size": 26.4, "mean_absolute_difference_in_changes_between_members_as_percent_of_their_mean_size": 4.7}, "one-shot HSE06 against r²SCAN+rVV10": {"on_each_member's_sign": {"agree": 2, "disagree": 0}, "on_each_pair's_order": {"agree": 1, "disagree": 0}, "mean_difference": 0.29, "mean_absolute_difference_as_percent_of_the_mean_size": 29.4, "mean_absolute_difference_in_changes_between_members_as_percent_of_their_mean_size": 0.6}}}, {"quantity": "the mean surface stress, in N/m", "methods_and_checks": ["Single points, in VASP unless another code is named, on r²SCAN+rVV10 structures that the learned potential PET-MAD searched, at 0 K with static nuclei. One-shot HSE06 is HSE06's energy and levels on r²SCAN+rVV10's orbitals, without self-consistency. It hasn't been checked against measurements. A search with twice the effort, from another seed, found a lower form, by over 0.02 J/m², in 3 of 34 films with an ending or moved ions that keep their phase. The largest gain was 0.09 J/m², or 8% of their mean surface energy. The records give the forms so found, but a film with no such start may have missed as much."], "members": [{"member": "TiO2", "note": "Some of its molecules are on no cation, and its levels depend on how those are turned, so they aren't compared.", "r²SCAN+rVV10": 0.4}, {"member": "GeO2", "note": "Some of its molecules are on no cation, and its levels depend on how those are turned, so they aren't compared.", "r²SCAN+rVV10": -0.14}]}]}